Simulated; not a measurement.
{"formula": "TiCoAs", "space_group": "Pnma", "property": "dilute substitutional solute", "of": {"solute": "Se"}, "method": {"name": "r²SCAN supercell, relaxed in a fixed cell and corrected for its strain", "program": "dft", "known_error": "In pure non-magnetic metals, plain r²SCAN missed 22 measured heats of solution by 0.13 eV on average and up to 0.5, 32 changes of volume by 0.6 Å³ and up to 3.8, with transition metals' the worst, and 18 bindings with a vacancy by 0.07 eV and up to 0.2, and all three heats at saturation were 0.3 to 0.7 eV too high; no compound was checked."}, "notes": ["One atom of Se took the place of one of As or Ti or Co in a supercell of 48 atoms that repeats every 9.3 Å, and the atoms were relaxed in the fixed cell. Each of three unlike sites was calculated.", "The remaining notes are on the crystal's structure and ground state.", "r²SCAN puts the magnetic metals Cr, Fe and Co too low in energy beside many of their compounds, so one that has been made can seem unstable, most of all where that element is among its competing phases."], "values": {"replaces": "As", "heat_of_solution_from_its_element_eV": -0.84, "chemical_potential_of_the_replaced_atom_for_that_heat_from_its_element_eV": -1.48, "heat_of_solution_at_saturation_eV": 0.93, "change_of_volume_Å3_per_solute_atom": 0.0}, "structure": {"cell": {"a": 6.2, "b": 3.679, "c": 6.989}, "sites": [["Ti", "4c", 0.0242, 0.25, 0.1846], ["Co", "4c", 0.1362, 0.25, 0.5623], ["As", "4c", 0.2614, 0.25, 0.8803]], "relaxed_in": "r²SCAN", "starting_structure": "a calculated one from the Materials Cloud three-dimensional crystals database, as copied in the data set Massive Atomic Diversity"}, "ground_state": {"method": "r²SCAN", "program": "dft", "energy_above_hull_meV_per_atom": 95, "magnetic_order": "none"}, "notes_on_the_results": {"notes": ["Its heat of solution on As is −0.84 eV, counted from trigonal Se (space group P3_121), so dissolving it gives off heat. That is for the growth of the host that favours the solute most, with a chemical potential, counted from the element at 0 K, of −1.48 eV for As, in equilibrium with solid TiCo from the Materials Project. The heat would be 2.44 eV on Ti and 3.25 eV on Co, in the growth that favours each. So those differences needn't be site preferences. The Se prefers the site of As to that of Co by 4.27 eV where the host is grown poorest in As, and the site of As to that of Ti by 2.22 eV where it is poorest in Ti or Co. At saturation the heat on As is 0.93 eV, with chemical potentials, counted from the elements at 0 K, of −1.78 eV for Se and −1.48 eV for As, in equilibrium with elemental Co, solid TiCo from the Materials Project and solid Ti₃Se₄ from the Materials Project. The higher the heat at saturation, the less dissolves.", "With the Se on As, relaxing moves the nearest atoms: 4 Co by 0.01 Å inwards; 5 Ti by 0.01 Å outwards on average. The Se stays on the site, and as nearest neighbours has 4 Co at 2.33 to 2.36 Å and 5 Ti at 2.59 to 2.66 Å. By the cell's stress and the host's bulk modulus, each atom of Se would hardly change the crystal's volume, by 0.0 Å³. This state has no moments, and no run started with one on the solute.", "On Ti the Se would change the volume by +10.5 Å³, ends 0.73 Å off the site, and has 1 As at 2.40 Å, 2 Co at 2.42 Å and 2 Ti at 2.70 Å. On Co it would change the volume by +14.4 Å³, ends 0.65 Å off the site, and has 3 As at 2.39 to 2.71 Å and 5 Ti at 2.55 to 2.85 Å.", "No site between the atoms was calculated. Each cell was relaxed again after the Se had been pushed 0.3 Å off its place, so that no symmetry could hold it. That gained no more than 0.02 eV. A lower form may still have been missed. Zero-point motion and the entropy of vibrations are left out.", "The remaining notes are on the crystal's structure and ground state.", "The crystal lies 95 meV per atom above another structure of this formula, one built by analogy with a form of TiCoSb, in space group F-43m."]}, "run_times": {"this_property": ["Choice of a supercell: 2 s on 16 vCPUs (AMD EPYC).", "r²SCAN single point, 9 runs: from 7 s (12 atoms, 864 k-points) to 11 min (48 atoms, 6×6×6 k-mesh, spin-polarised) on 16 vCPUs, summing to 29 min.", "r²SCAN relaxation in a fixed cell, 10 runs (48 atoms, 3×3×3 k-mesh): from 26 s (4 steps) to 5.7 min (spin-polarised, 7 steps) on 16 vCPUs, summing to 15 min.", "Together these used 12 vCPU-hours.", "Its runs, timed or not, include those on the perfect crystal, but not any shared ones behind its elements' energies and its competing phases."]}}